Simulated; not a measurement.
{"formula": "RbBiF6", "space_group": "R-3", "property": "electronic permittivity and Born charges", "method": {"name": "HSE06 perturbation theory, with the ions held, on the structure from r²SCAN", "program": "dft", "known_error": "In our tests of HSE06 on 19 crystals without moments, the electronic permittivity was typically 2% from the measured one, and at worst 35% too low."}, "notes": ["The indices and the reflectance, at normal incidence, hold well below the gap and above the vibrations, and the polarisability is by Clausius and Mossotti's relation. A single permittivity is a mean over directions, and the single index and the reflectance follow from the mean electronic permittivity. The principal indices are listed lowest first, and the birefringence is their spread.", "Tensors have x along a and y in the plane of a and b, and a Born tensor is that of the atom at its site's listed position, with a row for each direction of the field.", "The structure's stability wasn't tested in HSE06.", "The values leave out spin–orbit coupling.", "The remaining notes are on the crystal's structure and ground state.", "The gap of a halide in r²SCAN is typically 25 to 35% too narrow, by our tests."], "values": {"electronic_permittivity": 2.16, "refractive_index": 1.47, "principal_refractive_indices": [1.463, 1.463, 1.482], "birefringence": 0.019, "reflectance_below_the_gap": 0.036, "electronic_polarisability_Å3_per_formula_unit": 8.9, "electronic_permittivity_tensor": [[2.14, 0, 0], [0, 2.14, 0], [0, 0, 2.19]], "born_charges_e": [{"site": "Rb", "mean": 1.3, "tensor": [[1.31, -0.06, 0], [0.06, 1.31, 0], [0, 0, 1.27]]}, {"site": "Bi", "mean": 3.98, "tensor": [[3.91, 0.1, 0], [-0.1, 3.91, 0], [0, 0, 4.11]]}, {"site": "F", "mean": -0.88, "tensor": [[-0.67, 0.09, 0.1], [0.11, -1.07, -0.28], [0.07, -0.26, -0.9]]}]}, "structure": {"cell": {"a": 7.713, "c": 7.796}, "sites": [["Rb", "3a", 0, 0, 0], ["Bi", "3b", 0, 0, 0.5], ["F", "18f", 0.0551, 0.2301, 0.6543]], "relaxed_in": "r²SCAN", "starting_structure": "a calculated one from the Materials Project"}, "ground_state": {"method": "r²SCAN", "program": "dft", "energy_above_hull_meV_per_atom": 0, "magnetic_order": "none"}, "run_times": {"this_property": ["HSE06 single point (8 atoms, 3×3×3 k-mesh): 7 s on 16 vCPUs (AMD EPYC).", "HSE06 DFPT permittivity and Born charges with their ground state (8 atoms, 3×3×3 k-mesh, further k-points of its own for the field's response): 22 s on 16 vCPUs (AMD EPYC).", "Together these used 7.7 vCPU-minutes."]}}